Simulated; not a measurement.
{"formula": "ThAu2Al2", "space_group": "P4/nmm", "property": "electric field gradients and quadrupole couplings", "method": {"name": "r²SCAN", "program": "dft", "known_error": "These runs use's own PAW data, which differ from the ground state's."}, "notes": ["The gradients are for atoms at rest. Vzz is the tensor's principal value of largest size. A coupling is the size of eQVzz/h, for the isotope's tabulated quadrupole moment Q (Stone, IAEA, INDC(NDS)-0833, 2021). A site's number counts its element's sites in the structure's order.", "Spin–orbit coupling is left out, which can move the gradients at and beside Th and Au. In our tests it moved some heavy elements' by next to nothing, and Bi's in Bi₂Se₃ by over half.", "We haven't compared a gradient at Th with measurement, so the known error doesn't cover it."], "caution": "Some of these results are doubtful; see the notes after them.", "values": {"sites": {"Th": {"Vzz_1e21_V_per_m2": 15.7, "asymmetry": 0.0, "isotope": "229Th", "quadrupole_coupling_size_MHz": 1182, "highest_NQR_line_MHz": 355}, "Au1": {"Vzz_1e21_V_per_m2": -24.0, "asymmetry": 0.0, "Vzz_axis": "along c", "isotope": "197Au", "quadrupole_coupling_size_MHz": 318, "highest_NQR_line_MHz": 159}, "Au2": {"Vzz_1e21_V_per_m2": 8.1, "asymmetry": 0.0, "Vzz_axis": "along c (towards a neighbouring Al)", "isotope": "197Au", "quadrupole_coupling_size_MHz": 107, "highest_NQR_line_MHz": 53.6}, "Al1": {"Vzz_1e21_V_per_m2": -1.06, "asymmetry": 0.0, "isotope": "27Al", "quadrupole_coupling_size_MHz": 3.75, "highest_NQR_line_MHz": 1.13}, "Al2": {"Vzz_1e21_V_per_m2": 0.13, "asymmetry": 0.0, "isotope": "27Al", "quadrupole_coupling_size_MHz": 0.447, "highest_NQR_line_MHz": 0.134}}}, "structure": {"origin_choice": 2, "cell": {"a": 4.398, "c": 10.406}, "sites": [["Th", "2c", 0.25, 0.25, 0.2474], ["Au", "2a", 0.75, 0.25, 0], ["Au", "2c", 0.25, 0.25, 0.6295], ["Al", "2b", 0.75, 0.25, 0.5], ["Al", "2c", 0.25, 0.25, 0.8694]], "relaxed_in": "r²SCAN", "starting_structure": "a calculated one from the Materials Project"}, "ground_state": {"method": "r²SCAN", "program": "dft", "energy_above_hull_meV_per_atom": 0, "magnetic_order": "none"}, "notes_on_the_results": {"notes": ["By Löwdin's projections in the DFT code, Au1's d orbitals hold 9.55 electrons, and dxy + dx²−y² − (dxz + dyz)/2 − dz² is +0.04, with z along the axis of Vzz; Au2's d orbitals hold 9.49 electrons, and dxy + dx²−y² − (dxz + dyz)/2 − dz² is 0.00, with z along the axis of Vzz. These counts move charge from anions to cations, so they compare only between sites with like neighbours, and to about 0.03 electron. A positive imbalance makes Vzz more positive, but uneven p orbitals, which aren't counted, often outweigh it.", "The gradient at Au1 and Au2 is less sure than the known error says. Those of linear gold(I) were 11 to 38% too small, and those of square-planar gold(III) up to 1.9 mm/s off, most of all where the measured one is near zero.", "At Th, Al1 and Al2, a coarser mesh of k-points may change the gradient by up to a quarter, or by 0.04 × 10²¹ V/m² where it is small."]}, "run_times": {"this_property": ["r²SCAN single point with electric field gradients (10 atoms, 1,960 k-points): 1.9 min on 4 vCPUs (Intel Xeon).", "r²SCAN single point with electric field gradients on a coarser k-mesh as a check (10 atoms, 968 k-points): 32 s on 4 vCPUs (Intel Xeon).", "r²SCAN single point (10 atoms, 432 k-points): 25 s on 4 vCPUs (AMD EPYC).", "Together these used 12 vCPU-minutes."]}}